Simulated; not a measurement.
{"formula": "SrBiO3", "space_group": "P2_1/c", "property": "core-level shift in X-ray photoemission", "of": {"line": "Sr 3d", "reference": "strontium, in space group 225"}, "method": {"name": "r²SCAN without spin–orbit coupling, with a core electron taken out of one atom in a supercell of 40 atoms, and the valence electrons relaxed (ΔSCF). Our own script subtracts the reference crystal's result", "program": "VASP 6.6.1, with our DFT code and pydefect 0.10.1 for a charged supercell's images", "known_error": "In our tests on 16 lines of oxides with a gap, 11 shifts were 0.4 to 1.5 eV above the measured ones, by 1.1 on average, and the others, which were Ti's and those of the narrow-gap Bi₂O₂Se, were up to 0.8 below them."}, "notes": ["The hole leaves the supercell charged. The screening part includes a correction of +0.35 eV for its periodic images, with the electrons' permittivity of 6.8 to 7.2 that our DFT code gives in r²SCAN.", "Counted from the valence band's top, as the known error's measurements of such crystals are too, a shift tells as much of that top as of the atom's charge. Counted from the Fermi level, as most spectra are, the line would lie higher by up to that top's real distance from the conduction band. The top is r²SCAN's, whose error differs between kinds of state, so a small shift between two crystals with unlike tops may be the functional's.", "A positive shift is a higher binding energy than the reference's. The initial-state part is from the level's depth in the ground state, and the screening part is positive where the hole is screened less well than in the reference. Satellites, vibrations and surfaces are left out.", "The level's depth is from the crystal's own cell, and the screening part from two runs of the supercell with the same settings, with the hole and without. There the hole's atom is a species of its own, and the others may have softer PAW files.", "The reference was calculated at its measured structure.", "The remaining notes are on the crystal's structure and ground state.", "With spin–orbit coupling a gap in r²SCAN is usually too narrow, so it needn't be nearer the real one than the gap without."], "caution": "The crystal's structure or ground state is in some doubt; see the notes after the results.", "values": {"binding_energy_from_the_valence_band_top_eV": 132.13, "binding_energy_shift_eV": -2.07, "initial_state_part_eV": -3.52, "screening_part_eV": 1.46, "counted_from": "the valence band's top", "reference_counted_from": "the Fermi level"}, "structure": {"cell": {"a": 5.948, "b": 6.128, "c": 10.362, "beta": 124.94}, "sites": [["Sr", "4e", 0.2365, 0.0502, 0.7507], ["Bi", "2a", 0, 0, 0], ["Bi", "2d", 0.5, 0, 0.5], ["O", "4e", 0.1298, 0.2154, 0.4413], ["O", "4e", 0.2344, 0.6932, 0.4476], ["O", "4e", 0.3419, 0.0417, 0.2376]], "relaxed_in": "r²SCAN", "starting_structure": "a measured one from the Crystallography Open Database"}, "ground_state": {"method": "r²SCAN", "program": "our DFT code", "energy_above_hull_meV_per_atom": 0, "magnetic_order": "none"}, "notes_on_the_results": {"notes": ["The remaining notes are on the crystal's structure and ground state.", "Learned potentials relaxed some other structures of this formula and put them higher, and DFT didn't calculate them, so one may still be lower.", "At its size, the gap in r²SCAN is typically 20 to 40% too narrow, by our tests, and can be under half the real one."]}, "run_times": {"this_property": ["Our DFT code, r²SCAN DFPT permittivity and Born charges with their ground state (20 atoms, 96 k-points, 800-point k-mesh for the field's response in a reduced basis): 4.6 min on 16 vCPUs (AMD EPYC).", "pydefect, image-charge correction: 1 s on 4 vCPUs (Intel Xeon).", "Its runs, timed or not, include those on its reference."]}}